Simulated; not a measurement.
{"formula": "Sc4Bi2SbTe", "space_group": "P2/m", "property": "electric field gradients and quadrupole couplings", "method": {"name": "r²SCAN+rVV10", "program": "dft", "known_error": "In our tests on 74 crystals, 83 quadrupole couplings of various elements lay typically 10% from the measured ones, and within 25% four times in five, though small ones can be far off."}, "notes": ["Spin–orbit coupling is left out, which can move the gradients at and beside Bi, Sb and Te. In our tests it moved some heavy elements' by next to nothing, and Bi's in Bi₂Se₃ by over half."], "caution": "Some of these results are doubtful; see the notes after them.", "values": {"sites": null}, "structure": {"cell": {"a": 7.246, "b": 4.185, "c": 7.254, "beta": 109.44}, "sites": [["Sc", "2m", 0.2443, 0, 0.7457], ["Sc", "2n", 0.2453, 0.5, 0.2506], ["Bi", "1a", 0, 0, 0], ["Bi", "1e", 0.5, 0.5, 0], ["Sb", "1f", 0, 0.5, 0.5], ["Te", "1g", 0.5, 0, 0.5]], "relaxed_in": "r²SCAN+rVV10", "starting_structure": "a calculated one from the Alexandria database"}, "ground_state": {"method": "r²SCAN+rVV10", "program": "dft", "energy_above_hull_meV_per_atom": 18, "magnetic_order": "none"}, "notes_on_the_results": {"notes": ["The gradients are for atoms at rest. Vzz is the tensor's principal value of largest size, in 10²¹ V/m², and η its asymmetry. C_Q is the size of eQVzz/h, for ²⁰⁹Bi, which has spin 9/2 and Q = −422 mb (arXiv:2503.19488). A site's number counts its element's sites in the structure's order. None is given as a value, since a gradient at Bi didn't settle.", "The gradient at Bi1 didn't settle, since its Vzz of about +0.55 changes by 0.17 on a coarser mesh of k-points.", "The gradient at Bi2 didn't settle, since its Vzz of about +1.04 changes by 0.27 on a coarser mesh of k-points.", "Vzz at other sites: Sc1 +1.02, Sc2 −1.02, Sb +0.60, Te −1.25 (with η = 0.88, so of unsure sign).", "At another element's site that isn't called unsure, a coarser mesh of k-points may change the gradient by up to a quarter, or by 0.04 × 10²¹ V/m² where it is small."]}, "run_times": {"this_property": ["r²SCAN+rVV10 single point with electric field gradients, 2 runs (8 atoms, 800 eV cutoff): 51 s (972 k-points) and 97 s (1,920 k-points) on 16 vCPUs (AMD EPYC)."]}}